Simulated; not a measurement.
{"formula": "Co2ZrIn", "space_group": "Fm-3m", "property": "magnetocrystalline anisotropy and orbital moments", "method": {"name": "r²SCAN with spin–orbit coupling, in the projected form, by second variation, summed by tetrahedra", "program": "dft", "known_error": "On 20 ferromagnetic metals in our tests, given their measured structures and orders, it had the measured easy direction for 16 and the anisotropy constant within a factor of two for 10, but another order can reverse its sign. r²SCAN has no unique form for spins that can tilt. On 60 random magnets with small cells, in the DFT code but with smearing, older PAW data and coarser k-meshes, the spin–orbit part in its multicollinear form, which we trust less, differed from the projected form's by a median of 21%, and had the other sign for 6. In the projected form, second variation came within 10% of self-consistent runs for 56 of the 58 of those that had both."}, "notes": ["The anisotropy is for 0 K, and includes the dipolar energy. We haven't tested the orbital moments against measurements.", "The remaining notes are on the crystal's structure and ground state.", "r²SCAN can give a metal moments that are too large, or that the real one lacks, and can choose the wrong order."], "caution": "The crystal's structure or ground state is in some doubt; see the notes after the results.", "values": {"anisotropy_constant_MJ_per_m3": -0.56, "anisotropy_energy_meV_per_magnetic_atom": -0.11, "easy_plane_at_right_angles_to": "c", "direction_is_clear_of_the_k_point_error": true, "orbital_moments_μB": {"spins along c": {"Co": 0.056}, "spins along a": {"Co": 0.062}}}, "structure": {"cell": {"a": 6.3}, "sites": [["Co", "8c", 0.25, 0.25, 0.25], ["Zr", "4a", 0, 0, 0], ["In", "4b", 0.5, 0.5, 0.5]], "relaxed_in": "r²SCAN", "starting_structure": "a calculated one from the Open Quantum Materials Database"}, "ground_state": {"method": "r²SCAN", "program": "dft", "energy_above_hull_meV_per_atom": 0, "magnetic_order": "antiferromagnetic"}, "notes_on_the_results": {"notes": ["In the calculated order, spins are opposed in 1/3 of the Co–Co pairs at 3.15 Å and in 2/3 at 4.45 Å. The real crystal's pattern can be another.", "Spin–orbit coupling is added to the collinear state by second variation. In r²SCAN the spin moments within atomic spheres are Co ±1.47 μB.", "The spins lie in the plane at right angles to c. Along c they cost 0.110 meV per magnetic atom more, so K = −0.56 MJ/m³, to within about 0.02 from the k-points and how they are summed. The order has less symmetry than the crystal, and this is for the domain whose spins are reversed by the shortest step along [011] and kept by that along [110].", "In meV per magnetic atom, the energy along a less that along c is made of −0.088 from spin–orbit coupling in second variation with smearing, −0.001 from removing the smearing and −0.020 from the dipolar fields between the atoms (without a sample's shape). Half the change in each element's spin–orbit energy is Co −0.103, Zr +0.009, In +0.008. That splits what two elements cause together equally between them, and would add up to the first part if second order were exact.", "Orbital moments are means over a site's atoms, projected on orthogonalised (Löwdin) atomic orbitals, in second variation, and positive where parallel to the atom's spin.", "The dipolar part is summed over the spin density of the run without spin–orbit coupling. It leaves out each atom's field on itself, taking an atom to be all the points that lie nearest to it. With touching spheres as the atoms, it would be −0.019 meV per magnetic atom, in place of −0.020.", "In its projected form, r²SCAN sees the spin density only along the direction that is being tested, so a tilt of the spins away from that direction has no exchange field.", "The finest k-mesh has 3,456 points. The directions' energies are summed on it by tetrahedra, which have no smearing but converge more slowly with the k-mesh. The density, the spin and orbital moments and the elements' shares have a Gaussian smearing of 0.1 eV. The PAW data and the cutoff, of 561 eV, are the defaults of the DFT code.", "The remaining notes are on the crystal's structure and ground state.", "In its magnetic order, a distortion strains the crystal by up to 1.9%, which is averaged out in the structure that is given."]}, "run_times": {"this_property": ["r²SCAN single point (8 atoms, 432 k-points, spin-polarised): 24 s on 4 vCPUs (Intel Xeon).", "NumPy and SciPy, dipolar sum over the spin density: 5 s on 4 vCPUs (Intel Xeon).", "r²SCAN single point with force-theorem magnetic anisotropy, continued from the converged state (8 atoms, 432 k-points, 3,456-point k-mesh for the non-self-consistent bands, spin-polarised): 3.4 min on 4 vCPUs (Intel Xeon).", "Together these used 16 vCPU-minutes."]}}